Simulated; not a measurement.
{"formula": "NaTi3F10", "space_group": "Fdd2", "property": "magnetic ordering temperature, exchange couplings and magnons", "method": {"name": "r²SCAN+U (U = 1.4 eV on Ti) fit to collinear orders' energies, with a classical Monte Carlo", "program": "The DFT code and UppASD 6.0.2", "known_error": "On oxides and fluorides with a U it was mostly too low, and came within a quarter of the measured ordering temperature for 7 of 9 in our first test but only 1 of 11 in a second, where it gave 0.1 to 2 times the measured one, and it was far too high for a ferromagnetic iodide."}, "notes": ["The couplings are from the energies of collinear orders, with the relaxed crystal held. 13 runs were made, in cells of up to 56 atoms. The k-meshes have 18 to 27 points.", "The Curie–Weiss temperature is much rougher than an ordering temperature, and can have the wrong sign where couplings compete.", "A coupling's neighbours are the number of such pairs that an atom of its first site has, on average.", "With the same couplings, quantum spins S would have mean-field and Curie–Weiss temperatures (S + 1)/S times as large as these classical ones.", "With a U the couplings and magnons may still be too strong. Classical spins order too low, which can hide that in the temperature.", "An element's sites are numbered as they come in the structure.", "The remaining notes are on the crystal's structure and ground state.", "In our tests on five chlorides and bromides, the gap in r²SCAN with a U was up to 1.5 eV too narrow. We have tested no fluoride, whose gap may be several eV too narrow.", "r²SCAN+U can choose the wrong magnetic order, or give one to a crystal that really has none.", "A U can give moments to a compound with one d electron that really has none, as it does the metal SrVO₃, and VO₂, whose ions really pair."], "structure": {"cell": {"a": 13.39, "b": 15.861, "c": 7.582}, "sites": [["Na", "8a", 0, 0, 0], ["Ti", "8a", 0, 0, 0.4669], ["Ti", "16b", 0.0011, 0.2509, 0.463], ["F", "16b", 0.0009, 0.127, 0.4659], ["F", "16b", 0.0031, 0.3667, 0.4603], ["F", "16b", 0.052, 0.2484, 0.2126], ["F", "16b", 0.1015, 0.4969, 0.7783], ["F", "16b", 0.1064, 0.0023, 0.6404]], "relaxed_in": "r²SCAN+U (U = 1.4 eV on Ti)", "starting_structure": "a calculated one from the Materials Project"}, "values": {"curie_temperature_K": 24, "mean_field_temperature_K": 37, "curie_weiss_temperature_K": 37, "model_keeps_the_order": true, "magnon_bandwidth_meV": 36, "spin_wave_stiffness_meV_Å2": 42, "exchange_stiffness_pJ_per_m": 0.25, "mean_spins_with_what_they_induce_μB": {"Ti1": 1.0, "Ti2": 1.0}, "chief_couplings": [{"pair": "Ti2–Ti2", "distance_Å": 3.79, "neighbours": 2, "J_meV": 1.0}, {"pair": "Ti2–Ti2", "distance_Å": 5.5, "neighbours": 2, "J_meV": 0.05}, {"pair": "Ti1–Ti2", "distance_Å": 3.85, "neighbours": 2, "J_meV": 2.82}, {"pair": "Ti1–Ti2", "distance_Å": 3.85, "neighbours": 2, "J_meV": 1.97}, {"pair": "Ti1–Ti2", "distance_Å": 3.98, "neighbours": 2, "J_meV": 1.23}, {"pair": "Ti1–Ti2", "distance_Å": 5.46, "neighbours": 2, "J_meV": 0.02}]}, "ground_state": {"method": "r²SCAN+U", "program": "dft", "energy_above_hull_meV_per_atom": 8, "magnetic_order": "ferromagnetic"}, "notes_on_the_results": {"notes": ["They are fitted to E = −Σ J e·e over pairs of unit vectors, so a positive J favours parallel spins. There are 7 couplings, out to 5.5 Å, which take in those of longer bonds. Of the couplings, 1 is too small to tell from none, and taken as none. The fit has no separate term for one bond within that reach, at 5.51 Å, so its coupling is either missing or taken in by others. The fit misses the energies by 0.02 meV per spin, where those energies span 8.1 meV per spin.", "All of one atom's couplings add up to: Ti1 +12.1, Ti2 +8.13 meV.", "In the model this order is stable against every small turn, so no spiral, canting or other order lies lower.", "The magnons are from linear spin-wave theory without anisotropy. Their stiffness is the geometric mean of three principal values that run from 25 to 71 meV Å²."]}, "run_times": {"this_property": ["r²SCAN+U single point, 2 runs (28 atoms, 3×3×3 k-mesh, spin-polarised): 66 to 85 s each on 4 vCPUs (Intel Xeon).", "r²SCAN+U single point, 11 runs (spin-polarised): from 17 s (28 atoms, 3×3×3 k-mesh) to 63 s (56 atoms, 18 k-points) on 16 vCPUs, summing to 6.9 min.", "UppASD, classical Heisenberg Monte Carlo temperature scan with the model's ground state and spin waves (6 spins and 24 couplings per cell, supercells of some thousands of spins): 28 s on 16 vCPUs (AMD EPYC).", "Together these used 2.1 vCPU-hours."]}}